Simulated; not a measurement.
{"formula": "Sr3WO6", "space_group": "P2_1/c", "property": "relaxed structure and formation energy", "method": {"name": "r²SCAN", "program": "dft", "known_error": "On oxides and halides in our tests, it missed measured formation enthalpies by 0.07 eV per atom and volumes by 1% on average. Its competing phases and elements may have used any of our builds. Put on one zero, their energies agreed within 0.13 meV per atom in nine of ten, but about one magnetic run in fifty ended in another state."}, "notes": ["A learned potential took the relaxation's first steps, and DFT finished it. No distortion of lower symmetry was looked for, except any that an order of spins or orbitals brings, so the crystal may be unstable against one.", "The values with spin–orbit coupling rest on a further run, with no atom moved. All the others leave it out.", "The hull is built from a list of measured and predicted phases of these elements, in the same method. Most of those were relaxed by a learned potential and then loosely by DFT, which in a few left the potential's cell as it was.", "In our tests the cohesive energies of 22 transition metals missed by 0.4 eV per atom on average, and a compound carries its elements' errors in proportion.", "A label such as Sr1 counts that element's sites, in the structure's order.", "The formation energy is relative to fcc Sr (ferromagnetic in r²SCAN, unlike the real metal; the moments lower that metal by about 8 meV per Sr atom), bcc W and O₂ molecules.", "The relaxed crystal is itself among the listed phases, one from the Materials Project.", "In a wide-gap oxide of Ti, V, Nb, Ta, Mo or W, the gap in r²SCAN is typically 0 to 15% below the measured edge of absorption, by our tests."], "structure": {"cell": {"a": 5.821, "b": 6.07, "c": 10.18, "beta": 124.89}, "sites": [["Sr", "2a", 0, 0, 0], ["Sr", "4e", 0.2314, 0.0519, 0.7454], ["W", "2d", 0.5, 0, 0.5], ["O", "4e", 0.1858, 0.1731, 0.4552], ["O", "4e", 0.2697, 0.7371, 0.4355], ["O", "4e", 0.385, 0.0467, 0.2828]], "relaxed_in": "r²SCAN", "before_relaxation": {"source": "a calculated one from the Materials Project", "space_group": "P2_1/c", "cell": {"a": 5.83, "b": 6.091, "c": 10.183, "beta": 124.84}, "sites": [["Sr", "2a", 0, 0, 0], ["Sr", "4e", 0.2306, 0.052, 0.745], ["W", "2d", 0.5, 0, 0.5], ["O", "4e", 0.1862, 0.1738, 0.4557], ["O", "4e", 0.2676, 0.7379, 0.434], ["O", "4e", 0.3858, 0.0484, 0.2827]]}}, "values": {"formation_energy_eV_per_atom": -2.987, "energy_above_hull_meV_per_atom": 6, "cohesive_energy_eV_per_atom": 6.03, "band_gap_eV": 3.51, "gap_is_direct": false, "least_direct_gap_eV": 3.68, "density_g_per_cm3": 6.11, "volume_Å3_per_atom": 14.75, "magnetic_order": "none", "formation_energy_with_spin_orbit_eV_per_atom": -2.982, "band_gap_with_spin_orbit_eV": 3.46, "least_direct_gap_with_spin_orbit_eV": 3.63, "dimensions_of_bonding": 3, "is_polar": false, "nearest_neighbours_Å": {"W–O": 1.92, "Sr–O": 2.42}, "neighbours": {"Sr1": "6 O (2 at 2.42, 2 at 2.45 and 2 at 2.48 Å) [SrO₆ octahedron, angles 85 to 95°]", "Sr2": "8 O at 2.48 to 3.08 Å [1 more O at 3.48 Å]", "W": "6 O (2 at 1.92, 2 at 1.93 and 2 at 1.94 Å) [WO₆ octahedron]", "O1": "1 W at 1.92 Å and 4 Sr (2 at 2.42 to 2.50 and 2 at 2.84 to 2.91 Å)", "O2": "1 W at 1.94 Å and 4 Sr (3 at 2.48 to 2.72 and 1 at 3.08 Å)", "O3": "1 W at 1.93 Å and 3 Sr (1 at 2.45, 1 at 2.48 and 1 at 2.55 Å)"}, "shortest_distances_of_other_pairs_Å": {"Sr–Sr": 3.41, "Sr–W": 3.45}, "lowest_mixture_of_other_formulas": [{"formula": "Sr2WO5", "space_group": "C2/m", "share_of_atoms": 0.8, "formation_energy_eV_per_atom": -2.97, "structure_is_from": "our own calculations"}, {"formula": "SrO", "space_group": "Fm-3m", "share_of_atoms": 0.2, "formation_energy_eV_per_atom": -2.976, "structure_is_from": "the Materials Project"}], "energy_above_that_mixture_meV_per_atom": -16}, "notes_on_the_results": {"notes": ["Through its 6 O, Sr1 shares faces with 2 Sr, edges with 4 Sr, and corners with 2 Sr (Sr–O–Sr 106°) and 6 W. Through its 8 O, Sr2 shares faces with 1 Sr and 1 W, edges with 6 Sr and 2 W, and corners with 7 Sr and 1 W. Through its 6 O, W shares faces with 2 Sr, edges with 4 Sr, and corners with 8 Sr.", "The crystal lies 6 meV per atom above another structure of this formula, one from the Materials Project in space group P1. That structure has a formation energy of −2.994 eV per atom and 14.3 Å³ per atom, and is listed with 60 atoms in its primitive cell. On its own mesh of k-points, that structure's gap is 3.5 eV in r²SCAN. The Materials Project or the COD lists a sample in that space group.", "No moments survive from a start with parallel spins.", "The band gap is indirect, from the zone-boundary point k = (0, 0.5, 0.5) to Γ. The least direct gap lies at Γ. Here k is in the reciprocal axes of the conventional cell."]}, "run_times": {"relaxation_and_ground_state": ["The learned potential PET-MAD, first guess at the structure, which DFT may not use (20 atoms): 11 s on 4 vCPUs (Intel Xeon).", "r²SCAN single point (20 atoms, 36 k-points, spin-polarised): 3 s on one H100 GPU.", "r²SCAN single point, 2 runs (20 atoms): 9 s (24 k-points) and 18 s (140 k-points) on 4 vCPUs (AMD EPYC).", "r²SCAN relaxation (20 atoms, 36 k-points, 4 steps): 20 s on 16 vCPUs (Intel Xeon).", "r²SCAN single point with band energies, 3 runs (20 atoms, 36 k-points): from 9 s (bands at 62 k-points) to 15 s (bands at 97 k-points) on 16 vCPUs (AMD EPYC), summing to 33 s.", "r²SCAN+SOC single point with band energies (20 atoms, 24 k-points, bands at 13 k-points): 13 s on 16 vCPUs (AMD EPYC).", "Together these used 20 vCPU-minutes and 3 s of an H100."]}}